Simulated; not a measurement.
{"formula": "PuSbTe", "space_group": "P4/nmm", "property": "surface energy and work function", "of": {"face": "(1 0 0)", "termination": "PuSbTe, with PuSbTe at 2.16 Å beneath it as cut"}, "method": {"name": "r²SCAN+rVV10 on a slab", "program": "dft", "known_error": "In our r²SCAN tests on four faces of Fe and Ni, work functions were 0.25 to 1.0 eV too low, and Fe's mean surface energy matched measurement; other magnets' are untested."}, "notes": ["The slab was started in the crystal's magnetic order, and no other was tried at the face.", "Its f electrons can settle in other orbitals than the crystal's, which isn't checked directly. In our tests that moved a metal's surface energy by about 0.1 J/m², and made an oxide's far too high.", "The surface stress is rough: in our test on one face of a metal, it went from 0.8 to 1.9 N/m with the mesh and the thickness.", "The moments are sizes, for each element's outermost atoms, however deep those lie. Each is within a sphere whose radius is about 0.4 of its atom's shortest bond, so a change in that bond at the face changes the value by that alone.", "The cut breaks 10.1 Pu–Te (3.16 Å), 5.0 Pu–Sb (3.35 Å) and 5.0 Sb–Sb (3.06 Å) bonds per nm², for the two new faces together.", "The slab is bare and stoichiometric. A learned potential (PET-OMat) chose its cut and starting positions, from which r²SCAN+rVV10 relaxed it. A reconstruction may have been missed, and no other thickness was tried.", "The values leave out spin–orbit coupling.", "The remaining notes are on the crystal's structure and ground state.", "A partly filled 5f shell has several states in r²SCAN, and a calculation can end in one that is up to 0.1 eV per atom above the lowest, with another gap and another ranking of the magnetic orders. In our tests, r²SCAN's volumes for metals with moments on plutonium ran from 6% too small to 10% too large.", "The ground state's moments on plutonium are the spins alone, without the orbital moments that spin–orbit coupling brings. The real moments on plutonium, and their order, may be quite different, and in many such metals they vanish.", "DFT can miss strong correlation in the 5f bands of plutonium, so the real states at the Fermi level may be quite different.", "r²SCAN+rVV10 can give a metal moments that are too large, or that the real one lacks, and can choose the wrong order."], "caution": "Some of these results are doubtful; see the notes after them.", "values": {"surface_energy_J_per_m2": 1.0, "work_function_eV": 4.23, "tensile_surface_stress_averaged_over_directions_N_per_m": 0.4, "outer_atoms_move_out_from_slab_middle_A": {"Pu": -0.33, "Sb": -0.03, "Te": 0.2}, "moment_within_spheres_of_topmost_atoms_μB": {"Pu": 5.06}, "their_moment_within_spheres_in_the_crystal_μB": {"Pu": 4.97}}, "structure": {"origin_choice": 2, "cell": {"a": 4.324, "c": 9.202}, "sites": [["Pu", "2c", 0.25, 0.25, 0.2778], ["Sb", "2a", 0.75, 0.25, 0], ["Te", "2c", 0.25, 0.25, 0.6337]], "relaxed_in": "r²SCAN+rVV10", "starting_structure": "a calculated one from the Materials Project", "slab": {"atoms": 36, "thickness_A": 13.0, "surface_cell": {"a": 4.32, "b": 18.4, "gamma": 90.0}}}, "ground_state": {"method": "r²SCAN+rVV10", "program": "dft", "energy_above_hull_meV_per_atom": 0, "magnetic_order": "antiferromagnetic"}, "notes_on_the_results": {"notes": ["The final run, on a finer mesh than the relaxation's, leaves forces of up to 0.10 eV/Å, so the moves are rough.", "Another cut of this face, which the learned potential puts about as low or lower, wasn't calculated to the end or failed a check."]}, "run_times": {"this_property": ["The learned potential PET-OMat, first guess at the structure, which DFT may not use (12 atoms): 7 s on 4 vCPUs (AMD EPYC).", "The learned potential PET-OMat, screening and relaxations of candidate slabs, 3 runs (at most 96 atoms): from 46 s (1 face) to 2.6 min (12 faces) on 16 vCPUs (AMD EPYC), summing to 4.4 min.", "r²SCAN+rVV10 relaxation in a fixed cell, 3 runs (spin-polarised, cell with vacuum): from 2.0 min (12 atoms, 81 k-points, 4 steps) to 2.1 h (36 atoms, 18 k-points, 5 steps) on 16 vCPUs (Intel Xeon), summing to 2.6 h.", "r²SCAN+rVV10 relaxation in a fixed cell (36 atoms, 18 k-points, spin-polarised, cell with vacuum, 4 steps): 70 min on 32 vCPUs (Intel Xeon).", "r²SCAN+rVV10 single point, 4 runs (12 atoms, spin-polarised): from 36 s (585 k-points) to 3.7 min (663 k-points) on 16 vCPUs, summing to 7.3 min.", "r²SCAN+rVV10 single point, 3 runs (36 atoms, 39 k-points, spin-polarised, cell with vacuum): 60 min to 3.2 h each on 32 vCPUs (Intel Xeon), summing to 5.3 h.", "r²SCAN+rVV10 single point, with its SCF unconverged, 3 runs (36 atoms, 39 k-points, spin-polarised, cell with vacuum): 12 to 75 min each on 16 vCPUs, summing to 2.0 h.", "r²SCAN+rVV10 relaxation in a fixed cell, with its SCF unconverged (36 atoms, 18 k-points, spin-polarised, cell with vacuum): 30 min on 16 vCPUs (Intel Xeon).", "Together these used 289 vCPU-hours.", "These runs were for 4 cuts of its faces together."]}}